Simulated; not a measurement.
{"formula": "CaPdZn2Ga", "space_group": "Imm2", "property": "optical response and colour of a metal", "method": {"name": "r²SCAN", "program": "dft", "known_error": "In our tests on 21 metals, its reflectance near 633 nm missed the measured one by 4 percentage points in the median, but by 19 to 28 in copper, TiN and AuAl₂, and in an earlier test by 38 in VN."}, "notes": ["The spectrum is that of independent particles, without local fields or spin–orbit coupling. The free electrons' damping isn't calculated, but taken as 0.1 eV. The transitions between bands are smeared by 0.1 eV, and their lifetimes, which would smooth peaks and dips, are left out.", "A reflectance is a flat surface's at normal incidence, and the colour is that of its mirror reflection in daylight. They and ε are means over polarisations. The film is free-standing and has that mean ε, and the sunlight is AM1.5G. The sphere is far smaller than the wavelength, and a value for a range is a mean over photon energy.", "The lowest plasmon is taken as the first energy at which ε₁ rises through zero with an ε₂ under 2, or under 5 if that zero is sharp. The strongest peak of energy loss can lie far higher. Over 8 eV ε₁ often grazes zero, so the plasmon can be many eV wide, and another zero could have counted. Its energy hasn't been tested against measurement."], "structure": {"cell": {"a": 4.271, "b": 4.278, "c": 10.259}, "sites": [["Ca", "2a", 0, 0, 0], ["Pd", "2b", 0, 0.5, 0.2544], ["Zn", "2a", 0, 0, 0.6218], ["Zn", "2b", 0, 0.5, 0.7493], ["Ga", "2a", 0, 0, 0.3796]], "relaxed_in": "r²SCAN", "starting_structure": "a calculated one from the Alexandria database"}, "values": {"unscreened_plasma_energy_of_free_electrons_eV": 6.09, "least_unscreened_plasma_energy_over_polarisations_eV": 5.62, "polarisation_of_plasmon_and_onset": "along b", "lowest_plasmon_eV": 12.59, "interband_onset_eV": null, "reflectance_percent": {"450 nm": 65, "550 nm": 75, "633 nm": 73, "650 nm": 74}, "permittivity_at_633_nm": {"ε1": -14, "ε2": 12}, "interband_ε2": {"0.5 eV": 65, "0.75 eV": 50, "1 eV": 30, "1.25 eV": 27, "1.5 eV": 20, "2 eV": 12, "3 eV": 4.5, "5 eV": 5.7}, "plasmonic_quality_−ε1/ε2_at_633_nm": 1.1, "colour_CIELAB": {"L*": 89, "a*": -4, "b*": 7, "C*": 8}, "sunlight_absorbed_by_an_opaque_piece_percent": 26, "daylight_through_a_10_nm_film_percent": 35, "width_of_hyperbolic_range_eV": 0.0, "absorption_of_a_small_sphere_in_water_um2_per_um3": {"400 to 700 nm": 31, "700 to 1350 nm": 3.6}, "mean_interband_ε2_from_800_to_2500_nm": 36}, "ground_state": {"method": "r²SCAN", "program": "dft", "energy_above_hull_meV_per_atom": 75, "magnetic_order": "none"}, "notes_on_the_results": {"notes": ["The free electrons' plasma energy is 6.09 eV (6.1 along a, 6.5 along b and 5.6 along c). The plasmon is given for light polarised along b, where the crystal conducts best. That polarisation's ε₁ first rises through zero at 4.02 eV, but with an ε₂ of 4.0 that is too damped to count as a plasmon. With such a loss a zero counts only if its width is under a fifth of its energy, and this one's width is 1.29 eV. The lowest zero that is sharp, or has little loss, is the plasmon at 12.59 eV.", "Up to 8 eV, the mean ε₂ of the transitions between bands has a local peak of 7.2 at 4.6 eV. For light polarised along b, the ε₂ of the transitions between bands is already over 1 at 0.3 eV, the lowest energy that is looked at, so no onset is given. A clear window, in which it stays under 1 just above the plasmon, is looked for only where the plasmon lies under 5 eV.", "At 633 nm, by axis, ε is −9.1 + 15i along a, −17 + 11i along b and −16 + 12i along c. Depending on the polarisation, it reflects 64% along a, 79% along b and 77% along c, a contrast of 15 points.", "Between 0.5 and 5 eV, a small sphere of it in water absorbs with its most prominent peak at 3.02 eV, where its cross-section for each volume is 74 μm² per μm³ and ε is −3.0 + 3.2i for the polarisation that absorbs most. The sphere's plasmon needs ε₁ near −3.5 and a small ε₂.", "From 3.33 eV to 3.99 eV, ε₁ is negative for one polarisation and positive for another, and that is the widest of several such stretches. But to count as hyperbolic it has to be larger in size than ε₂ in both, and no such range is 0.05 eV wide. Within that stretch it comes nearest at 3.48 eV, where ε is −2.1 + 5.4i along a, −2.2 + 4.9i along b and 0.78 + 5.4i along c."]}, "run_times": {"this_property": ["r²SCAN single point with independent-particle optics (5 atoms, 600 k-points, 72 bands, k·p interpolation between the k-points): 77 s on 4 vCPUs (AMD EPYC)."]}}